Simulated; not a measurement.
{"subject": "Segregation of Ni in place of Cu to the coincidence interface of Al-terminated θ-CuAl2(001) with Ta-terminated WC-type TaN(0001)", "series": ["Guests in place of Cu at the coincidence interface of Al-terminated θ-CuAl2(001) with Ta-terminated WC-type TaN(0001), in which the guest changes", "Ni in place of Cu at the interfaces of CuAl2 (θ phase), in which the other material or the faces that meet changes"], "method": "Plane-wave PAW r²SCAN, at a cutoff of 510 eV, with no spin–orbit coupling, zero-point energy or entropy. The periodic cell has 198 sites and one guest for every 1.08 nm² of the interface, 8.5 Å from its images. Its size is fixed, and its second interface, whose atoms are held, is 13.0 Å away across the CuAl2. The learned potential PET-MAD proposed forms at the interface from 41 starts. r²SCAN relaxed 7 of those forms, mostly the likeliest to be lowest. The perfect crystal, in a cell of 96 sites, was searched likewise. Throughout, the perfect crystal included, the guest replaces one Cu atom. It may prefer another sort of site, which isn't compared here. A guest beside a vacancy wasn't tried, and a large one may lie lower there. Nor was it tried on the sites of the TaN or inside that, where it may lie lower. Relaxations ran to 0.015 eV/Å, looser than the program's default, on 4 k-points with a Gaussian smearing of 0.25 eV. Each energy is a single point on 22 k-points, at a smearing of 0.15 eV, with a search for lower electronic states, extrapolated to no smearing. In those the program solves a few k-points and interpolates to the rest, which isn't its default, and the search's trials take a coarser mesh. The other cells' meshes are about as dense. The other methods are such single points on r²SCAN's lowest structures, scaled to their own volume of CuAl2: PBEsol (480 eV, lengths × 1.0011) and RPBE (480 eV, lengths × 1.0199). Neighbours are an element's atoms up to 1.25 times as far as its nearest. A Bader charge is left out where the program warned that the basins are ill-defined. A segregation energy is a form's energy less that of the guest's lowest form in the perfect crystal, so a negative one means that the interface binds it. Whether the guest would dissolve or precipitate isn't tested.", "known_errors": "In our tests on 6 cases at interfaces, twice the area moved the lowest segregation energy by 0.04 eV on average (8% of the mean size, and at most 0.11 eV), and the change in the work of separation by 0.07 eV on average (8% of the mean size, and at most 0.18 eV). Harder searches on other potentials found a form over 0.05 eV lower, in the bulk or at the interface, in none of 20 random cases, and on the faces in 4 of 20. None of those tests had a compound wire or SiO2. ", "lab_check": "Too few measurements could be compared to pass or fail our segregation energies at interfaces. Against the only one, a loosely measured enthalpy at Al's interface with Al₂O₃, r²SCAN bound the guest too weakly, by 57% of the measured size.", "clean_interface": {"method": "r²SCAN", "surface_cells_of_wire_and_partner": [3, 15], "angle_between_their_shortest_lattice_vectors_deg": 15.0, "wire_strain_percent": 0, "partner_principal_strains_percent": [0.1, -3.7], "wire_thickness_A": 13.0, "partner_thickness_A": 11.0, "wire_atoms_in_a_full_layer": 18, "wire_atoms_added_at_the_interface": 3, "wires_outer_layers": [{"atoms": 15, "spacing_from_the_partners_first_layer_A": 2.29}], "pairs_across_the_interface": {"Al-N": {"shortest_A": 3.65}, "Al-Ta": {"shortest_A": 2.73, "within_3.49_A": {"pairs_per_nm2": 41.7, "mean_A": 2.83}}, "Cu-Ta": {"shortest_A": 4.0}}, "work_of_separation_J_m2": 4.26, "parted_face": "The faces keep the interface's own arrangement or number of atoms, so they aren't both perfect.", "work_of_adhesion_against_a_perfect_face_J_m2": 3.75, "work_of_parting_one_layer_within_the_wire_J_m2": 2.36, "found_by": "learned potentials' searches over translations and the number of the wire's formula units, with the lowest forms relaxed in r²SCAN. The orientation and termination were chosen, and the interface was kept sharp.", "antisites": "Unlike atoms of the wire have changed places beside the clean interface, so some may lie on the other element's sites. Sites here are named by their atoms in the clean cell. So a guest or vacancy in such an atom's place is really on the other sublattice, and its binding includes that antisite's removal, while the other element in its place restores the crystal's order."}, "in_the_perfect_crystal": [{"form": "in place of Cu", "r²SCAN": {"site_without_the_guest": {"neighbours": "2 Cu at a mean 2.40 Å and 8 Al at a mean 2.56 Å", "Voronoi_volume_A3": 12.1}, "guest_to_neighbours_A": {"Cu": [2.42, 2.42], "Al": [2.5, 2.5, 2.5, 2.5, 2.5, 2.5, 2.5, 2.5]}, "guest_Voronoi_volume_A3": 11.5, "largest_move_of_the_host_A": 0.06, "guest_Bader_charge_e": -2.9}}], "at_the_interface": [{"form": "in place of Cu, 2.9 Å from the plane", "such_places_per_nm2": 0.93, "r²SCAN": {"site_without_the_guest": {"neighbours": "1 Cu at a mean 2.37 Å and 8 Al at a mean 2.54 Å", "Voronoi_volume_A3": 12.7}, "guest_to_neighbours_A": {"Al": [2.35, 2.38, 2.48, 2.48, 2.5, 2.53, 2.54, 2.61], "Cu": [2.37]}, "guest_Voronoi_volume_A3": 12.1, "largest_move_of_the_host_A": 0.11, "guest_Bader_charge_e": -3.54, "segregation_energy_eV": -0.22}}, {"form": "in place of Cu, 2.9 Å from the plane", "such_places_per_nm2": 0.93, "r²SCAN": {"site_without_the_guest": {"neighbours": "7 Al at a mean 2.46 Å and 1 Cu at a mean 2.44 Å", "Voronoi_volume_A3": 12.9}, "guest_to_neighbours_A": {"Al": [2.33, 2.35, 2.39, 2.4, 2.41, 2.45, 2.46], "Cu": [2.46]}, "guest_Voronoi_volume_A3": 12.0, "largest_move_of_the_host_A": 0.17, "guest_Bader_charge_e": -3.64, "segregation_energy_eV": -0.15}}, {"form": "in place of Cu, 3.0 Å from the plane (the tightest site)", "such_places_per_nm2": 0.93, "r²SCAN": {"site_without_the_guest": {"neighbours": "2 Cu at a mean 2.43 Å and 7 Al at a mean 2.50 Å", "Voronoi_volume_A3": 12.4}, "guest_to_neighbours_A": {"Cu": [2.32, 2.58], "Al": [2.37, 2.42, 2.42, 2.46, 2.47, 2.48, 2.48]}, "guest_Voronoi_volume_A3": 11.7, "largest_move_of_the_host_A": 0.14, "guest_Bader_charge_e": -3.05, "segregation_energy_eV": 0.03}}, {"form": "in place of Cu, 3.1 Å from the plane", "such_places_per_nm2": 0.93, "r²SCAN": {"site_without_the_guest": {"neighbours": "6 Al at a mean 2.58 Å and 3 Cu at a mean 2.49 Å", "Voronoi_volume_A3": 13.3}, "guest_to_neighbours_A": {"Al": [2.37, 2.44, 2.45, 2.55, 2.6, 2.67], "Cu": [2.44, 2.46, 2.66]}, "guest_Voronoi_volume_A3": 12.7, "largest_move_of_the_host_A": 0.13, "segregation_energy_eV": 0.11}}, {"form": "in place of Cu, 3.4 Å from the plane (the roomiest site)", "such_places_per_nm2": 0.93, "r²SCAN": {"site_without_the_guest": {"neighbours": "7 Al at a mean 2.68 Å and 3 Cu at a mean 2.71 Å", "Voronoi_volume_A3": 14.5}, "guest_to_neighbours_A": {"Al": [2.39, 2.43, 2.46, 2.65, 2.67, 2.73, 2.96, 2.97], "Cu": [2.55, 2.57, 3.08]}, "guest_Voronoi_volume_A3": 13.8, "largest_move_of_the_host_A": 0.16, "guest_Bader_charge_e": -1.75, "segregation_energy_eV": 0.21}}, {"form": "in place of Cu, 3.0 Å from the plane", "such_places_per_nm2": 0.93, "r²SCAN": {"site_without_the_guest": {"neighbours": "6 Al at a mean 2.54 Å and 3 Cu at a mean 2.46 Å", "Voronoi_volume_A3": 13.0}, "guest_to_neighbours_A": {"Al": [2.3, 2.45, 2.45, 2.49, 2.5, 2.59], "Cu": [2.37, 2.46, 2.63]}, "guest_Voronoi_volume_A3": 12.3, "largest_move_of_the_host_A": 0.15, "guest_Bader_charge_e": -2.31, "segregation_energy_eV": 0.21}}], "lowest_form": {"segregation_energy_eV": {"r²SCAN": -0.22, "PBEsol": -0.18, "RPBE": -0.19}, "agreement": "The methods agree on the sign. In r²SCAN, PBEsol and RPBE the interface binds the guest. They span 0.04 eV, or 18% of the largest."}, "cohesion": {"method": "The cell is parted between its two materials by 13 Å of vacuum, with a dipole correction, and relaxed. The change in the work of separation is the guest's energy on the faces less that in its lowest form at the interface (Rice and Wang's measure), so a positive one strengthens it and a negative one embrittles it. This is ideal brittle parting, with no plasticity, and it matters only as far as the guest gathers there. r²SCAN relaxed 9 of the potential's forms on the faces. The two materials stay joined at the cell's second interface.", "lab_check": "This sort missed its lab check, of the sign of a guest's effect on adhesion. With the guest in the lowest form that counted on either face, r²SCAN (in some cases r²SCAN+rVV10) had the right sign in 12 of 13 cases where it lowers a measured adhesion, and in 6 of 11 where it raises one (3 of 11 before we found values on oxides' faces unsound, and stopped counting them). With the guest kept on the wire's face those were 9 of 13 and 9 of 11. Most of the measurements are loose, and a bare face can be far more reactive than a real one.", "doubts": ["Some of these results are doubtful; see the notes after them."], "with_the_guest_on_the_face_of_the_wire": {"form": "in place of Cu, 2.4 Å beneath the outermost plane of the face of CuAl2", "r²SCAN": {"site_without_the_guest": {"neighbours": "9 Al at a mean 2.61 Å and 1 Cu at a mean 2.65 Å", "Voronoi_volume_A3": 14.4}, "guest_to_neighbours_A": {"Al": [2.34, 2.42, 2.47, 2.54, 2.55, 2.56, 2.71, 2.72, 2.76], "Cu": [2.66]}, "guest_Voronoi_volume_A3": 13.5, "largest_move_of_the_host_A": 0.19, "change_in_work_function_eV": -0.01, "segregation_energy_eV": -0.07}, "change_in_work_of_separation_eV_per_guest": {"r²SCAN": 0.14, "PBEsol": 0.14, "RPBE": 0.15}, "at_this_coverage": {"r²SCAN": {"J_m2": 0.02, "percent_of_the_clean_work": 0.5}}, "agreement": "The methods agree on the sign. In r²SCAN, PBEsol and RPBE it raises the work of this parting, which may not be the easiest. They span 0.01 eV, or 7% of the largest."}, "with_the_guest_on_the_face_of_the_other_material": "No form there counted, so there's no value, though that parting may be the easier one.", "notes_on_the_results": {"doubts": ["In r²SCAN, on the faces, the cell without the guest is magnetic, which may be an artefact.", "The clean CuAl2 parts more easily within itself, so this isn't where the joint would break, and its own atoms may also gain by staying on the other face.", "So its faces are metastable, and the value of a guest that disturbs them is unsure by up to about 1.5 eV."]}}, "structure": {"about": "The lowest form at the interface, relaxed in r²SCAN, in Å, from the guest outwards. The interface is normal to z.", "cell": [[6.001, 6.001, 0.0], [-12.001, 6.001, 0.0], [-0.927, -0.064, 23.993]], "atoms": "Ni 0.00 0.00 0.00; Al 0.47 1.47 1.77; Cu -0.11 0.25 -2.35; Al -1.60 -0.59 1.66; Al -2.09 -0.71 -1.13; Al 2.22 -0.37 -1.06; Al 1.28 -1.39 1.64; Al 0.22 -2.27 -1.10; Al 1.25 2.11 -0.67; Al -1.45 1.96 -0.92; Al -2.25 2.17 1.74; Cu 2.56 -2.69 -0.14; Al 3.31 0.62 1.66; Al -0.76 -3.38 1.67; Ta 0.11 -0.18 4.00; Al -1.23 -1.80 -3.55; Al 1.84 -0.68 -3.69; Cu -0.11 3.94 -1.69; Al 0.66 2.35 -3.57; Al -2.36 1.07 -3.51; Cu -4.27 -1.34 -0.26; Cu 2.73 -2.65 -2.44; Al -0.24 4.23 1.63; Al -4.25 1.19 -1.19; Al 4.30 1.60 -0.75; Al -4.35 0.25 1.68; Cu -3.37 3.27 -0.05; Al -3.49 -2.62 1.72; Cu 4.53 -1.14 -0.56; Cu -0.28 0.26 -4.71; Cu -3.19 -2.76 -2.15; Ta -0.69 2.64 3.96; Ta -2.69 0.62 3.95; Ta 2.12 1.82 3.99; Al 4.06 -2.15 1.70; Ta -1.89 -2.18 3.97; Al 2.02 -4.16 1.68; Ta 2.90 -0.97 3.96; Ta 0.89 -2.97 3.96; Al 0.66 -3.73 -3.49; Al 3.70 1.19 -3.40; Cu -3.24 3.18 -2.48; Al 1.77 -4.79 -1.15; Al -4.29 -0.81 -3.40; N 0.50 1.43 5.44; N -1.50 -0.57 5.44; N 1.30 -1.37 5.44; Al -1.29 4.25 -3.78; Al -2.39 5.25 -1.30; Al 0.68 -1.81 -5.80; Al 4.66 -3.82 -1.05; Al -3.08 5.04 1.64; Al -5.10 3.03 1.66; Cu 2.79 -2.70 -4.83; Cu 5.78 0.21 -2.25; Al 4.82 -1.81 -3.52; Al 1.98 1.03 -5.83; Al 6.02 -0.20 1.62; Cu 2.73 3.22 -4.64; Cu -6.29 0.02 -0.15; N -2.29 2.23 5.44; Ta -4.69 -1.38 4.00; Ta -3.49 3.43 3.99; Al -2.46 -0.61 -5.88; Ta 4.91 1.02 3.98; N 3.31 0.63 5.45; Al -1.18 2.27 -5.88; N -0.70 -3.37 5.44; Ta 3.70 -3.77 3.98; Cu -3.31 3.12 -4.87; Cu -6.31 0.32 -2.48; Al -5.31 2.28 -3.68; Ta 0.11 -0.17 6.88; N -0.30 4.24 5.44; Ta -5.48 1.42 3.97; N -4.29 0.24 5.44; Al -1.25 -3.74 -5.72; N -3.49 -2.57 5.45; Al 3.70 -4.73 -3.61; Cu -0.09 0.31 -7.09; Al 6.74 -1.89 -1.27; N 4.10 -2.16 5.44; N 2.10 -4.17 5.44; Ta 5.71 -1.78 3.95; Al 0.77 4.21 -5.86; Cu 5.67 0.18 -4.73; Ta -0.69 2.63 6.88; Ta -2.69 0.63 6.87; Ta 2.11 1.83 6.88; Al -7.13 1.11 1.76; Ta -1.89 -2.17 6.89; Ta 2.91 -0.97 6.88; Ta 0.91 -2.97 6.88; Al 1.73 -4.81 -5.74; Al 3.91 -1.02 -6.70; Cu -6.23 0.30 -4.89; N -3.10 5.04 5.43; N -5.10 3.04 5.44; Al -4.43 1.34 -6.62; Cu 2.66 3.06 -7.05; Al -0.99 -2.12 -7.80; Cu 2.40 -3.00 -7.18; N 6.11 -0.17 5.43; Al -2.45 5.37 -5.88; Ta -4.69 -1.37 6.88; Ta -3.49 3.43 6.88; N 0.51 1.43 8.33; N -1.49 -0.57 8.33; Ta -7.49 -0.58 3.97; Cu -2.97 3.43 -7.20; Ta 4.91 1.03 6.89; N 1.31 -1.37 8.34; Al 7.77 -0.75 -3.59; Al 4.68 -3.81 -6.16; Ta 7.71 0.22 3.95; Ta 3.71 -3.77 6.88; Ta -5.49 1.43 6.87; N -2.29 2.23 8.32; N 3.31 0.63 8.34; N -7.10 1.04 5.43; N -0.69 -3.37 8.34; Al 1.43 -1.34 -8.89; Ta 5.71 -1.77 6.88; Al -1.30 2.11 -8.82; Al 1.41 1.50 -8.93; Cu 5.87 0.49 -7.13; Al 6.73 -1.78 -6.10; Cu -0.67 -0.21 -9.28; N -0.29 4.23 8.32; N -4.29 0.23 8.32; N -3.49 -2.57 8.33; Al -3.16 0.06 -8.92; N 4.11 -2.17 8.34; N 2.11 -4.17 8.35; Cu -6.53 -0.14 -7.21; Ta 0.11 -0.17 9.78; Al 0.78 4.20 -8.82; Al 0.99 -4.11 -8.92; Al 4.24 1.47 -8.91; Cu -2.89 -2.43 -9.28; Cu 3.57 -2.36 -9.10; Ta -0.69 2.63 9.78; Ta -2.68 0.63 9.77; Ta 2.12 1.83 9.78; Ta -7.49 -0.57 6.87; N -3.10 5.04 8.33; Ta -1.88 -2.17 9.81; N -5.10 3.04 8.33; Cu -3.77 2.54 -9.18; Ta 2.91 -0.97 9.80; Ta 0.91 -2.97 9.80; Al -1.86 4.74 -8.96; Ta 7.71 0.23 6.88; N 6.11 -0.17 8.35; Cu 5.26 -0.67 -9.10; Al 3.73 -4.72 -8.73; Cu -5.63 0.68 -9.18; Ta -4.68 -1.37 9.77; Ta -3.49 3.43 9.78; Al 5.89 -2.99 -8.72; N -7.10 1.04 8.33; Ta 4.92 1.03 9.80; Ta 3.71 -3.77 9.81; Ta -5.49 1.43 9.77; N 0.50 1.45 11.21; N -1.49 -0.57 11.24; N 1.31 -1.37 11.22; Ta 1.03 -0.10 -11.33; Ta -0.95 -2.13 -11.21; Ta 5.71 -1.77 9.81; Ta -1.80 0.72 -11.35; Ta 0.22 2.70 -11.27; Al 7.61 -0.84 -8.72; N -2.28 2.24 11.20; N 3.32 0.64 11.22; N -0.69 -3.37 11.25; Ta 1.86 -2.91 -11.30; Ta 3.02 1.89 -11.33; Ta 3.81 -0.88 -11.29; N -4.29 0.23 11.17; N -0.29 4.23 11.20; Ta -3.80 -1.28 -11.35; N -3.48 -2.56 11.24; Ta -2.54 3.48 -11.33; N 4.11 -2.16 11.27; N 2.12 -4.18 11.26; Ta -7.49 -0.57 9.78; Ta -4.55 1.47 -11.37; Ta 7.71 0.23 9.81; N -5.08 3.03 11.22; N -3.09 5.04 11.23; Ta 4.65 -3.74 -11.25; Ta 5.83 1.07 -11.30; N 6.13 -0.18 11.26; Ta -6.56 -0.54 -11.32; Ta 6.66 -1.72 -11.25; N -7.09 1.02 11.22; Ta 8.65 0.27 -11.20"}, "run_times": ["relaxations with the learned potential PET-MAD, which propose the guest's sites, 3 runs (96 to 198 atoms): 122 to 319 s each on 16 vCPUs (AMD EPYC, Intel Xeon).", "r²SCAN relaxation, 2 runs (96 atoms): 94 to 208 s each on 8 vCPUs (AMD EPYC, Intel Xeon 6975P-C).", "r²SCAN single point, with a search for lower electronic states, in the DFT code (96 atoms): 359 s on 8 vCPUs (AMD EPYC).", "r²SCAN single point, with a search for lower electronic states, in the DFT code, 12 runs (96 to 198 atoms): 29 to 444 s each on one H100.", "PBEsol stresses of the perfect crystal, for its lattice, in the DFT code (6 atoms): 51 s on 16 vCPUs (AMD EPYC).", "PBEsol single point, with a search for lower electronic states, in the DFT code, 2 runs (96 atoms): 186 to 273 s each on 8 vCPUs (AMD EPYC 9755, Intel Xeon).", "RPBE stresses of the perfect crystal, for its lattice, in the DFT code (6 atoms): 49 s on 16 vCPUs (AMD EPYC).", "RPBE single point, with a search for lower electronic states, in the DFT code, 2 runs (96 atoms): 235 to 295 s each on 8 vCPUs (AMD EPYC, AMD EPYC 9755).", "r²SCAN relaxation, 15 runs (198 atoms): 16 to 65 s each on one H100.", "r²SCAN relaxation, 5 runs (198 atoms): 686 to 1,869 s each on 16 vCPUs (AMD EPYC, Intel Xeon).", "r²SCAN relaxation, in which at least one calculation stopped for want of memory, 2 runs: 828 to 1,243 s each on 16 vCPUs (AMD EPYC, AMD EPYC 9755).", "r²SCAN relaxation, 2 runs (198 atoms): 385 to 566 s each on 32 vCPUs (AMD EPYC).", "PBEsol single point, with a search for lower electronic states, in the DFT code, 5 runs (198 atoms): 41 to 98 s each on one H100.", "RPBE single point, with a search for lower electronic states, in the DFT code, 5 runs (198 atoms): 32 to 198 s each on one H100."]}